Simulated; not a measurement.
{"formula": "Ru3AlGe2", "space_group": "P4/mmm", "property": "electric field gradients and quadrupole couplings", "method": {"name": "r²SCAN", "program": "dft", "known_error": "In our tests on 74 crystals, 83 quadrupole couplings of various elements lay typically 10% from the measured ones, and within 25% four times in five, though small ones can be far off."}, "notes": ["The gradients are for atoms at rest. Vzz is the tensor's principal value of largest size. A coupling is the size of eQVzz/h, for the isotope's tabulated quadrupole moment Q (Stone, IAEA, INDC(NDS)-0833, 2021). A site's number counts its element's sites in the structure's order."], "values": {"sites": {"Ru1": {"Vzz_1e21_V_per_m2": -1.68, "asymmetry": 0.0, "isotope": "101Ru", "quadrupole_coupling_size_MHz": 18.7, "highest_NQR_line_MHz": 5.6}, "Ru2": {"Vzz_1e21_V_per_m2": null}, "Al": {"Vzz_1e21_V_per_m2": 0.5, "asymmetry": 0.0, "Vzz_axis": "along c", "isotope": "27Al", "quadrupole_coupling_size_MHz": 1.79, "highest_NQR_line_MHz": 0.537}, "Ge": {"Vzz_1e21_V_per_m2": -0.77, "asymmetry": 0.0, "isotope": "73Ge", "quadrupole_coupling_size_MHz": 3.65, "highest_NQR_line_MHz": 0.608}}}, "structure": {"cell": {"a": 2.998, "c": 8.975}, "sites": [["Ru", "1a", 0, 0, 0], ["Ru", "2g", 0, 0, 0.3294], ["Al", "1d", 0.5, 0.5, 0.5], ["Ge", "2h", 0.5, 0.5, 0.1722]], "relaxed_in": "r²SCAN", "starting_structure": "a calculated one from the Alexandria database"}, "ground_state": {"method": "r²SCAN", "program": "dft", "energy_above_hull_meV_per_atom": 11, "magnetic_order": "none"}, "notes_on_the_results": {"notes": ["In 10²¹ V/m², Vzz comes out as +0.11 (asymmetry 0.00) at Ru2. That isn't given as a value, since it changes much with the k-points.", "By Löwdin's projections, Al's p orbital along the axis of Vzz holds 0.69 electrons, and the two across it 0.72 each on average. These counts move charge from anions to cations, so they compare only between sites with like neighbours, and to about 0.03 electron. In our tests an imbalance of under 0.2 electron followed the gradient poorly.", "At Ru1 and Ge, a coarser mesh of k-points may change the gradient by up to a quarter, or by 0.04 × 10²¹ V/m² where it is small."]}, "run_times": {"this_property": ["r²SCAN single point with electric field gradients (6 atoms, 4,704 k-points): 10 s on 16 vCPUs (AMD EPYC).", "r²SCAN single point with electric field gradients (6 atoms, 2,250 k-points): 17 s on 4 vCPUs (AMD EPYC).", "r²SCAN single point (6 atoms, 1,152 k-points): 14 s on 4 vCPUs (AMD EPYC).", "Together these used 4.7 vCPU-minutes."]}}